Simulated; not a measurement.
{"formula": "SrI2·2H2O", "space_group": "C2/c", "property": "relaxed structure and formation energy", "method": {"name": "r²SCAN", "program": "dft", "known_error": "On oxides and halides in our tests, it missed measured formation enthalpies by 0.07 eV per atom and volumes by 1% on average. Its competing phases and elements may have used any of our builds. Put on one zero, their energies agreed within 0.13 meV per atom in nine of ten, but about one magnetic run in fifty ended in another state."}, "notes": ["A learned potential took the relaxation's first steps, and DFT finished it. No distortion of lower symmetry was looked for, except any that an order of spins or orbitals brings, so the crystal may be unstable against one.", "The values with spin–orbit coupling rest on a further run, with no atom moved. All the others leave it out.", "The hull is built from a list of measured and predicted phases of these elements, in the same method. Most of those were relaxed by a learned potential and then loosely by DFT, which in a few left the potential's cell as it was.", "The formation energy leaves out zero-point energy, which matters with so much hydrogen.", "A label such as H1 counts that element's sites, in the structure's order.", "Our list of phases has no other structure of this formula, so none was compared.", "The gap in r²SCAN is typically 20 to 30% too narrow, by our tests.", "With spin–orbit coupling a gap in r²SCAN is usually too narrow, so it needn't be nearer the real one than the gap without."], "structure": {"cell": {"a": 10.782, "b": 7.404, "c": 8.304, "beta": 109.59}, "sites": [["Sr", "4e", 0, 0.0946, 0.25], ["O", "8f", 0.0092, 0.2026, 0.9461], ["H", "8f", 0.0662, 0.2793, 0.6133], ["H", "8f", 0.0851, 0.2798, 0.9557], ["I", "8f", 0.2054, 0.4738, 0.338]], "relaxed_in": "r²SCAN", "before_relaxation": {"source": "a guess, made by putting other elements into another crystal's structure, and relaxing or resizing it with learned potentials", "space_group": "C2/c", "cell": {"a": 10.757, "b": 7.44, "c": 8.238, "beta": 110.41}, "sites": [["Sr", "4e", 0, 0.0925, 0.25], ["O", "8f", 0.0117, 0.203, 0.9464], ["H", "8f", 0.0628, 0.2816, 0.6147], ["H", "8f", 0.0899, 0.2773, 0.9623], ["I", "8f", 0.2076, 0.4668, 0.3327]]}}, "values": {"formation_energy_eV_per_atom": -1.38, "energy_above_hull_meV_per_atom": 3, "cohesive_energy_eV_per_atom": 3.53, "band_gap_eV": 4.02, "gap_is_direct": false, "least_direct_gap_eV": 4.09, "density_g_per_cm3": 4.01, "volume_Å3_per_atom": 17.35, "magnetic_order": "none", "formation_energy_with_spin_orbit_eV_per_atom": -1.373, "band_gap_with_spin_orbit_eV": 3.84, "least_direct_gap_with_spin_orbit_eV": 3.9, "dimensions_of_bonding": 3, "is_polar": false, "nearest_neighbours_Å": {"O–H": 0.98, "H–I": 2.61, "Sr–O": 2.68}, "neighbours": {"Sr": "4 O (2 at 2.68 and 2 at 2.72 Å) and 6 I (2 at 3.50, 2 at 3.60 and 2 at 3.84 Å)", "O": "2 H at 0.98 Å (103° apart) and 2 Sr at 2.68 and 2.72 Å (Sr–O–Sr 108°)", "H1": "1 O at 0.98 Å, facing 1 I at 2.68 Å (O–H···I 157°)", "H2": "1 O at 0.98 Å, facing 1 I at 2.61 Å (O–H···I 152°)", "I": "2 H at 2.61 and 2.68 Å (bonded to other atoms) and 3 Sr (1 at 3.50, 1 at 3.60 and 1 at 3.84 Å)"}, "lowest_mixture_of_other_formulas": [{"formula": "SrI2·H2O", "space_group": "Pnma", "share_of_atoms": 0.533, "formation_energy_eV_per_atom": -1.54, "structure_is_from": "the Materials Project"}, {"formula": "SrI2·6H2O", "space_group": "P321", "share_of_atoms": 0.467, "formation_energy_eV_per_atom": -1.203, "structure_is_by_analogy": true}], "energy_above_that_mixture_meV_per_atom": 3}, "measured": ["Measured on SrI2(H2O)2 (phase not stated): formation enthalpy -282.8 kcal/mol (single crystal, 298 K).", "Measured on SrI2(H2O)2 (phase not stated): formation enthalpy -1182.4 kJ/mol."], "notes_on_the_results": {"notes": ["Through its 4 O and 6 I, Sr shares faces with 2 Sr, edges with 2 Sr, and corners with 4 Sr.", "The formation energy is relative to fcc Sr (ferromagnetic in r²SCAN, unlike the real metal; the moments lower that metal by about 8 meV per Sr atom), O₂ molecules, H₂ molecules and solid I₂.", "The relaxed crystal is itself among the listed phases, one built by analogy with a form of BaO₂H₄I₂.", "No moments survive from a start with parallel spins.", "The band gap is indirect, from the zone-boundary point k = (1, 0, 0) to Γ. The least direct gap lies at Γ. Here k is in the reciprocal axes of the conventional cell."]}, "run_times": {"relaxation_and_ground_state": ["The learned potential PET-MAD, first guess at the structure, which DFT may not use (18 atoms): 20 s on 4 vCPUs (AMD EPYC).", "r²SCAN single point, 2 runs (18 atoms): 5 s (18 k-points) and 12 s (36 k-points, spin-polarised) on 4 vCPUs (AMD EPYC).", "r²SCAN single point (18 atoms, 144 k-points): 10 s on 16 vCPUs (Intel Xeon).", "r²SCAN relaxation (18 atoms, 36 k-points, 6 steps): 11 s on 16 vCPUs (Intel Xeon).", "r²SCAN single point with band energies (18 atoms, 30 k-points, bands at 77 k-points): 13 s on 16 vCPUs (Intel Xeon).", "r²SCAN single point with band energies (18 atoms, 30 k-points, bands at 10 k-points): 8 s on 4 vCPUs (AMD EPYC).", "r²SCAN+SOC single point with band energies, 2 runs (18 atoms, 18 k-points): 9 s (bands at 10 k-points) and 12 s (with a search for the band edges over many further k-points) on 16 vCPUs (Intel Xeon).", "Together these used 18 vCPU-minutes."]}}